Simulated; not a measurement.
{"film": "Ru", "face": "Ru(0001)", "precursor": "Ru3(CO)12", "co_reactants": ["H2O"], "about": "A calculated cycle of thermal atomic layer deposition (ALD), in growth on one face of the film itself, so it says nothing of nucleation on another material. Its values are calculated, and use a measurement only where they say so. The precursor and the process may never have been tried, and volatility wasn't calculated. * marks an adsorbed species, (g) a gas and (s) a solid. Formulas show which atoms are joined, and no multiple bonds.", "caveat": "In rev-vdW-DF2's tests of this slab with Cl, CO and an adatom, a finer k-mesh than the energies' moved an energy of adsorption by up to 0.01 eV (0.5%), a wider cell (where the site was the same) by 0.01 eV (0.6%), and more held layers by 0.07 eV (3.3%), where the percentages are of those energies' mean size.", "series": ["Thermal ALD on Ru(0001) with H2O, in which the metal's precursor changes", "Thermal ALD on Ru(0001) from Ru3(CO)12, in which the co-reactant changes", "Thermal ALD from Ru3(CO)12 and H2O, in which the film or its face changes"], "conditions": "Ru3(CO)12 at 10 Pa for 2 s, then H2O at 100 Pa for 10 s, each followed by 5 s in vacuum. Single Ru(CO)4 units are in equilibrium with larger molecules, which are taken to land as such units with no barrier.", "method": {"slab": "The slab was cut from the crystal at rev-vdW-DF2's lattice (a = 2.711, c = 4.276 Å), and is 6.4 Å thick, with its lowest 50% of atoms held.", "dft": "Plane-wave PAW DFT in our DFT code. Each adsorbed fragment and each step was calculated alone on a slab about 11 to 14 Å wide. Learned potentials proposed poses and paths, and rev-vdW-DF2 gave the structures and the adsorbates' harmonic vibrations. r²SCAN+rVV10, optB88-vdW and RPBE are single points on those. optB88-vdW is close kin to rev-vdW-DF2, so their agreement shows little. RPBE has no dispersion, and can leave a molecule unbound on those structures, which acts as a false barrier to its landing, so its kinetics means little for bulky precursors.", "network": "The steps were listed by rule: the loss of each ligand, the scissions of small fragments, chosen transfers of H and of ligands, and the ways to volatile products. A step outside that list may be faster. A metal complex or silane that any of our cycles doses is taken only in the pose in which it lands, even where a step makes it on the face. Some have a form that is lower by 0.2 to about 2 eV, so such a step can be far too slow. No step here joins C* to C2*, which can matter. ", "rates": "Harmonic transition-state theory, on the adsorbates' own modes less a saddle's lowest, with those under 50 cm⁻¹ raised to that, and ideal gases with their full entropy. There's no tunnelling, and equivalent paths count once. Diffusion and a molecule's landing in its adsorbed state are assumed to have no barrier. An atom joins or leaves a solid, with no barrier, as a bare adatom. On a flat face a lone one usually lies well above the solid, so the last ligand may leave more easily at a real step or island. A metal atom can also do so with one of the face's O, as at a kink, and in a further run with one halogen. Either can give etching, which may or may not be real. Where DFT's layers of a compound film's own elements, or of Al or Zn, gather into islands, atoms also pass straight between those and the solids, which can speed etching as well as growth, though a step's values are a lone adatom's. Other atoms first have to leave theirs.", "simulation": "Our own mean-field rate equations, with 15 sites a nm² and nothing fitted to measurements, ran from the clean face for up to 100 cycles. Residues can go on building up for thousands, so even a growth that isn't marked as still changing may later fall, or stop. By-products never return, one with a metal, Si or B but no C or H leaves no faster than its vapour pressure in that functional allows (where it isn't also a reactant, and the calculated solids and 100 Pa of O2 can make it up; RPBE's is often many powers of ten above the others', and can give false etching), and the face keeps its structure. In a cycle, residues stay on top and block the face, and a solid that their chemical potentials favour is only noted. The precursor was also run by itself, on the steps that all its cycles on this face share, and once more with its metal's carbides, nitrides, oxides and phosphides free to grow and one atomic layer of the film within reach. Any carbon of its own can also become graphite, with no barrier, in a third such run, and in no other. In those three its own O, and its N except on a nitride, are crowded as its other fragments are. No other solid has a surface of its own, so the model can miss the growth of an oxide that ends a real window. The cycles ended sooner only where they repeated exactly, or were very slow to integrate. Any others are marked as still changing if their deposit varied by over 5% plus 0.005 atoms a nm² in the last 30, unless they swing. A swing's mean can depend on the time steps. Bare foreign adatoms that are under 1e-20 a site name no solid, unless the face also holds islands of them, or bare carbon chains.", "crowding": "A fragment's binding weakens as in DFT's layers of it, or of one with the same two or more atoms other than H, and steeply beyond the densest, which a small cell can make too sharp for a large ligand. Any other, and NH3, is raised by the layer's spreading pressure times its van der Waals footprint, and if it's volatile by at most its binding. Any attraction in DFT's layers is left out, unless single atoms gather into islands. A gas with a calculated vapour pressure counts as volatile above 1e-4 Pa, a sharp switch that can itself start or stop the growth. Only this cycle's own layers lend their curves, so another cycle on this face may crowd the same fragment differently. A molecule that may lie on top of the layer takes almost no room, so one that evaporates slowly can pile up past a layer. A metal complex's saddle is raised as its reactants are, and any other by the mean of its two sides. There are no hydrogen bonds between unlike species, so NH3 and H2O are hindered too much. In 5678 of our rev-vdW-DF2 calculations of a fragment or a saddle in a layer of another, made after this rule was chosen, the mean rise was 0.52 eV, and 0.80 eV by this rule, whose mean error was 0.50 eV (77% of the rises' mean size). 40% of those layers were of O, CO, Cl or F, and 75% on pure metals. A full layer can jam, since a step's products need their whole size in it, which can give a false lack of growth. Growth can be very sensitive to those sizes: making one residue 7% smaller cut one cycle's a hundredfold, and giving fragments that differ only in H their own sizes, in place of one, moved some onsets by over 200 K, in several functionals alike. The model also assumes that H crowds only H, that bare metal atoms crowd only each other, that a co-reactant's own O, N, halogen, Si, B, Al or Zn species crowd only each other (but for O beside a halide or oxide precursor), and that all the rest crowd each other. In DFT's layers those groups do crowd each other. The assumption stands in for a real layer's defects and for reactions on top of it, so the groups' amounts can add up to more than a real face holds. One further run has a single group."}, "checks_against_measurements": ["This model missed our pass mark against published processes (70% of each outcome right, and temperatures within 50 K, better than guessing their median and 75% in order). So did an earlier version, whose cases guided its changes. It ran at its own doses, on flat faces, and is fitted to no case, but wasn't built blind to any. Growth counted, self-limited or not, at any temperature that the paper tried, unless one foreign solid stayed favoured. The figures are rev-vdW-DF2's. Its new cases are too few for a pass. Of 6 processes that grew the metal, it grew it in 3, but all of those are just old cases with one more dose. In 6 that grew an oxide or a nitride, it grew no metal, but nothing else either. For 7 precursors, its temperatures of decomposition were a mean 219 K from the published ones (42% of the absolute temperature; +162 K with its sign), or 120 K (23%; +40 K) if their carbon can become graphite, against 85 K for guessing their median. Many of the published ones are only upper bounds, and one is disputed. On the old cases, which are no test of the changes, it grew the metal in 19 of the 24 that did (RPBE in 4, and rev-vdW-DF2 in 2 if every adsorbate crowds every other), and wrongly in 3 of the 11 that didn't. It was off by 78 K (16%; +58 K) in 18 lowest reported temperatures of growth, against 47 K for guessing, and by 267 K (50%; +255 K) in 8 of decomposition, or 126 K (24%; +37 K) with graphite, against 86 K. Temperatures outside 50 to 650 °C count as those ends, and without graphite 9 of the 15 precursors didn't decompose below 650 °C. Most of the processes that grew the metal burn the ligands of Ru, Rh or Ir, and none confirms the model's growth from a chloride, or of a silicide or an aluminide.", "Against the tabulated enthalpies of 26 whole reactions of 12 precursors (halides, carbonyls and RuO₄), for each molecule of precursor, the mean absolute error was 1.57 eV (47% of the mean size) in rev-vdW-DF2, 1.59 (47%) in r²SCAN+rVV10, 1.94 (57%) in optB88-vdW and 1.76 (52%) in RPBE. Every one was too far uphill in every method, so the methods' spread doesn't show this error. VASP repeated three of them in all but RPBE, and was a further 0.05 to 0.36 eV uphill (2% to 13% of the error). In rev-vdW-DF2, 93 differences between them of over 0.3 eV (5.1 on average) were 15% off, and 95% had the right sign. So rev-vdW-DF2 missed our pass mark (0.5 eV and 15%). For 3 that burn two precursors' ligands, the mean absolute error was 5.53 eV (8.9% of the mean size) in rev-vdW-DF2, 4.46 (7.1%) in r²SCAN+rVV10, 5.67 (9.1%) in optB88-vdW and 4.88 (7.8%) in RPBE. So rev-vdW-DF2 missed our pass mark (the same).", "Against 15 barriers of small molecules on Ru, Rh, Ir and NiAl, derived from measurements (three are those of functionals that match molecular beams, one of them RPBE), the mean absolute error was 0.41 eV (46% of the mean size) in rev-vdW-DF2, 0.50 (55%) in r²SCAN+rVV10, 0.35 (39%) in optB88-vdW and 0.16 (18%) in RPBE. On average rev-vdW-DF2 put the 7 from the gas 0.56 eV (77%) too low, the 5 splittings on the surface 0.29 eV (31%) too low and the 3 recombinations 0.28 eV (22%) too high. In rev-vdW-DF2, 29 differences between them of over 0.2 eV (0.87 on average) were 58% off, and 86% had the right sign. So rev-vdW-DF2 missed our pass mark (0.2 eV and 25%, with differences under 50% off and 85% right in sign). RPBE met it. Trends between faces are barely tested. No measured case had a halogen, a precursor or a large ligand, or was on Mo or a silicide.", "Against 9 binding energies of H, O and small molecules on Ru, Rh and Ir, derived from measurements, the mean absolute error was 0.33 eV (29% of the mean size) in rev-vdW-DF2, 0.49 (43%) in r²SCAN+rVV10, 0.33 (29%) in optB88-vdW and 0.29 (25%) in RPBE. In rev-vdW-DF2, all of them were too strong. RPBE's error is mostly that of NH₃ and two alkanes, which it binds too weakly or not at all. In rev-vdW-DF2, 7 differences between them of over 0.2 eV (0.61 on average) were 25% off, and 100% had the right sign. So rev-vdW-DF2 missed our pass mark (0.2 eV and 25%, with differences under 50% off and 85% right in sign). Trends between faces are barely tested. No measured case had a halogen, a precursor or a large ligand, or was on Mo or a compound."], "this_network": {"fragments": 37, "steps": {"with a saddle": 55, "with no saddle on their lowest proposed path": 2, "with an estimated top": 1}, "layers": 10}, "how_steps_are_given": "Each functional's list is the reaction energy and the barrier (electronic, in eV), and log10 of the rate constant per second at 200, 300 and 400 °C. All are for the bare face, and count from reactants that lie apart, so crowding changes them. A rate is the constant times each reactant's coverage, and a landing's is for one site at its dose's pressure. The bonds and the prefactor are rev-vdW-DF2's, and the prefactor goes with the electronic barrier at 300 °C. The lists of fastest steps rank only scissions, chosen transfers and desorption, and not additions or most other reverse steps, which may be faster.", "cycle": {"simulation": "rev-vdW-DF2's at 75 °C", "outcome": "unlimited growth", "its last cycle's balance for each Ru atom, to two figures, without traces but with side reactions, which an endless supply of gas can make huge": "0.33 Ru3(CO)12(g) → Ru(s) + 4 CO(g)", "route": "One closed route along that cycle's net flows, for one unit of Ru. Others run beside it, so its net reaction needn't be the balance. On balance this route takes up no H2O.", "net": {"reaction": "1/3 Ru3(CO)12(g) → Ru(s) + 4 CO(g)", "electronic energy, and free energy at 200, 300 and 400 °C with each gas at 1 bar, in eV": {"rev-vdW-DF2": [3.2, 0.4, -0.13, -0.66], "r²SCAN+rVV10": [3.44, 0.64, 0.11, -0.41], "optB88-vdW": [3.18, 0.38, -0.15, -0.68], "RPBE": [2.75, -0.05, -0.58, -1.11]}, "agreement": "The functionals disagree on the sign at 300 °C, where they differ by up to 0.69 eV, or 285% of its mean size.", "by_other_methods": {"about": "Enthalpy at 298 K, partly from measurement. The gases and the solid's free atoms are in each method, in Gaussians, with rev-vdW-DF2's vibrations. The atoms condense by their elements' measured enthalpies of sublimation (CRC Handbook, 2000), and a compound forms from its elements in rev-vdW-DF2. It has no spin–orbit coupling, whose lowering of a heavy atom would put deposition further downhill. No rate or simulation uses it. Against the tabulated enthalpies of 12 reductions of gaseous halides and oxides by H₂, the mean absolute error was 0.46 eV (20% of the mean size) in ωB97M-V, 0.55 (23%) in ωB97M(2) and 0.35 (15%) in CCSD(T). So ωB97M-V missed our pass mark (0.5 eV and 15%). On the 26 reactions by which the slabs' methods were checked, the mean absolute error was 0.72 eV (21% of the mean size) in ωB97M-V, 0.85 (25%) in ωB97M(2) and 0.32 (9.4%) in CCSD(T). On the 3 that burn ligands, the mean absolute error was 1.68 eV (2.7% of the mean size) in ωB97M-V, 1.68 (2.7%) in ωB97M(2) and 0.32 (2.1%) in CCSD(T) (on the 1 that gave a value). No scored case had Rh or Ir.", "enthalpy_at_25_°C_eV": {"ωB97M-V": 1.38, "ωB97M(2)": 2.49}}}, "doses": [{"dose": "Ru3(CO)12", "sum": "1/3 Ru3(CO)12(g) + 4 CO* → Ru(CO)4* + 4 CO(g)", "steps": [{"step": "Ru3(CO)12(g) → 3 Ru(CO)4*", "times": "1/3", "rev-vdW-DF2": [-8.9, 0.0, 3.5, 3.4, 1.7], "r²SCAN+rVV10": [-10.4, 0.0, 3.5, 3.5, 3.3], "optB88-vdW": [-8.04, 0.0, 3.5, 3.4, 1.8], "RPBE": [-4.17, 0.0, -3.2, -6.9, -9.4]}, {"step": "CO* → CO(g)", "times": "4", "rev-vdW-DF2": [2.03, 2.03, -5.3, -1.7, 0.8], "r²SCAN+rVV10": [2.22, 2.22, -7.3, -3.4, -0.6], "optB88-vdW": [1.99, 1.99, -4.8, -1.3, 1.1], "RPBE": [1.65, 1.65, -1.2, 1.7, 3.7], "log10_prefactor": 16.2}]}, {"dose": "H2O", "sum": "Ru(CO)4* → Ru(s) + 4 CO*", "steps": [{"step": "Ru(CO)4* → Ru(CO)3* + CO*", "rev-vdW-DF2": [-0.49, 0.24, 11.0, 11.5, 11.9], "r²SCAN+rVV10": [-0.46, 0.36, 9.8, 10.5, 11.0], "optB88-vdW": [-0.59, 0.1, 12.5, 12.8, 12.9], "RPBE": [-0.72, 0.0, 13.0, 13.1, 13.1], "bonds_at_the_saddle": "Ru–O 2.75 Å", "log10_prefactor": 13.6}, {"step": "Ru(CO)3* → Ru(CO)2* + CO*", "note": "Its top isn't a converged saddle, but is held where a learned potential's was.", "rev-vdW-DF2": [-0.11, 0.21, 11.0, 11.3, 11.6], "r²SCAN+rVV10": [-0.18, 0.24, 10.7, 11.1, 11.4], "optB88-vdW": [-0.08, 0.23, 10.8, 11.2, 11.5], "RPBE": [-0.05, 0.26, 10.4, 10.9, 11.2], "log10_prefactor": 13.2}, {"step": "Ru(CO)2* → Ru(CO)* + CO*", "rev-vdW-DF2": [0.18, 0.41, 9.1, 9.9, 10.5], "r²SCAN+rVV10": [0.25, 0.51, 8.0, 9.0, 9.7], "optB88-vdW": [0.07, 0.33, 10.0, 10.6, 11.1], "RPBE": [-0.23, 0.13, 12.1, 12.4, 12.6], "bonds_at_the_saddle": "Ru–O 3.27 Å", "log10_prefactor": 13.5}, {"step": "Ru(CO)* → Ru* + CO*", "rev-vdW-DF2": [-0.19, 0.27, 10.0, 10.5, 10.9], "r²SCAN+rVV10": [-0.21, 0.27, 9.9, 10.5, 10.8], "optB88-vdW": [-0.22, 0.26, 10.1, 10.5, 10.9], "RPBE": [-0.22, 0.31, 9.6, 10.2, 10.6], "bonds_at_the_saddle": "Ru–C 2.84 Å", "log10_prefactor": 12.9}, {"step": "Ru* → Ru(s)", "reaction_energy_eV": {"rev-vdW-DF2": -1.34, "r²SCAN+rVV10": -1.37, "optB88-vdW": -1.26, "RPBE": -1.24}}]}]}, "competing_reactions": {"fastest_steps_of_each_reactant_and_ligand": {"Ru(CO)4*": [{"step": "Ru(CO)4* → Ru(CO)3* + CO*", "values": "as above"}, {"step": "Ru(CO)4* → Ru(CO)4(g)", "rev-vdW-DF2": [4.19, 4.19, -25.0, -17.3, -11.9], "r²SCAN+rVV10": [4.85, 4.85, -32.2, -23.2, -16.9], "optB88-vdW": [3.91, 3.91, -22.1, -14.8, -9.8], "RPBE": [2.11, 2.11, -3.0, 1.0, 3.7], "log10_prefactor": 19.5}], "H2O*": [{"step": "H2O* → H2O(g)", "rev-vdW-DF2": [0.61, 0.61, 9.0, 9.9, 10.6], "r²SCAN+rVV10": [0.74, 0.74, 7.6, 8.8, 9.6], "optB88-vdW": [0.61, 0.61, 9.0, 10.0, 10.6], "RPBE": [0.17, 0.17, 13.0, 13.1, 13.1], "log10_prefactor": 15.3}, {"step": "H2O* + O* → 2 OH*", "rev-vdW-DF2": [0.2, 0.53, 7.3, 8.0, 8.6], "r²SCAN+rVV10": [0.18, 0.61, 6.5, 7.4, 8.0], "optB88-vdW": [0.21, 0.54, 7.2, 8.0, 8.6], "RPBE": [0.39, 0.57, 6.9, 7.7, 8.3], "bonds_at_the_saddle": "O–H 1.30 Å, H–O 1.16 Å", "log10_prefactor": 12.7}, {"step": "H2O* → OH* + H*", "rev-vdW-DF2": [-0.53, 0.81, 5.6, 6.7, 7.6], "r²SCAN+rVV10": [-0.62, 0.87, 4.9, 6.2, 7.1], "optB88-vdW": [-0.49, 0.84, 5.3, 6.5, 7.3], "RPBE": [-0.28, 0.89, 4.7, 6.0, 6.9], "bonds_at_the_saddle": "O–H 1.45 Å", "log10_prefactor": 13.8}], "CO*": [{"step": "CO* → CO(g)", "values": "as above"}, {"step": "CO* → C* + O*", "rev-vdW-DF2": [-0.25, 2.03, -8.7, -5.1, -2.5], "r²SCAN+rVV10": [-0.44, 2.07, -9.1, -5.4, -2.8], "optB88-vdW": [-0.18, 2.13, -9.8, -5.9, -3.2], "RPBE": [0.21, 2.42, -12.9, -8.5, -5.4], "bonds_at_the_saddle": "C–O 1.77 Å", "log10_prefactor": 12.8}]}, "the_precursor_alone": {"about": "One dose and purge of the precursor on the clean face at 400 °C, in rev-vdW-DF2's simulation.", "gases_given_off_less_taken_up_per_nm2": {"CO(g)": 560000, "Ru(CO)4(g)": -140000, "Ru3(CO)12(g)": -1600}, "left_on_each_nm2": {}, "one_of_its_routes": "Ru(CO)4(g) → Ru(s) + 4 CO(g)", "steps": [{"step": "Ru(CO)4(g) → Ru(CO)4*", "rev-vdW-DF2": [-4.19, 0.0, 0.7, 2.8, 3.7], "r²SCAN+rVV10": [-4.85, 0.0, -1.1, 1.3, 2.9], "optB88-vdW": [-3.91, 0.0, 0.6, 2.7, 3.7], "RPBE": [-2.11, 0.0, 3.7, 3.7, 3.7]}, {"step": "Ru(CO)4* → Ru(CO)3* + CO*", "values": "as above"}, {"step": "Ru(CO)3* → Ru(CO)2* + CO*", "values": "as above"}, {"step": "Ru(CO)2* → Ru(CO)* + CO*", "values": "as above"}, {"step": "Ru(CO)* → Ru* + CO*", "values": "as above"}, {"step": "CO* → CO(g)", "times": "4", "values": "as above"}, {"step": "Ru* → Ru(s)", "values": "as above"}]}, "by_thermodynamics": {"about": "Each reactant's most favourable overall reaction by itself or with the film, whatever its rate, among the calculated solids and this network's gases, by rev-vdW-DF2's free energy at 300 °C.", "Ru3(CO)12": {"reaction": "Ru3(CO)12(g) → 3 Ru(s) + 6 C(s) + 6 CO2(g)", "electronic energy, and free energy at 200, 300 and 400 °C with each gas at 1 bar, in eV": {"rev-vdW-DF2": [-5.62, -7.98, -8.47, -8.93], "r²SCAN+rVV10": [-5.62, -7.99, -8.47, -8.94], "optB88-vdW": [-5.04, -7.4, -7.89, -8.35], "RPBE": [-4.58, -6.95, -7.43, -7.9]}, "agreement": "The functionals agree on the sign at 300 °C, where they differ by up to 1.04 eV, or 13% of its mean size."}, "H2O": "none"}, "decomposition_in_the_gas": {"method": "Single points in Gaussian bases in our DFT code, on PBE0-D3(BJ) structures, for the single steps that a search with the learned potential OrbMol-v2 found likeliest. Saddles have transition-state theory's rates, and bonds that break without one a ceiling, from rejoining at every collision. The rates are for 10 Pa of the vapour in 100 Pa of N2, and are forward ones alone, so less is lost where the products rejoin. Surfaces, chains and routes of several steps aren't counted, and can be far faster. Against 5 measured rates of silanes' and aluminium alkyls' eliminations at high pressure, the rates were off by a mean factor of 18.1 in ωB97M-V, 19.8 in PBE0-D3(BJ) and 86.0 in r²SCAN-D4. As free-energy barriers, in ωB97M-V, 8 differences between them of over 0.2 eV (0.68 on average) were 29% off, and 100% had the right sign. So ωB97M-V missed our pass mark (tenfold, with differences under 50% off and 85% right in sign). No transition metal's rate was checked, nor the slowing at low pressure. These rates aren't in the simulation.", "Ru3(CO)12": {"fastest_at_400_°C": "Ru(CO)4 → Ru(CO)3 + CO", "log10 of a ceiling on the calculated channels' forward rate per second at 200, 300 and 400 °C": {"ωB97M-V": [-1.8, 1.8, 3.9], "PBE0-D3(BJ)": [0.5, 3.7, 4.4], "r²SCAN-D4": [1.1, 4.1, 5.3], "ωB97M(2)": [-1.0, 2.4, 4.8]}, "notes_on_the_results": {"doubts": ["The splitting of Ru3(CO)12 isn't counted as decomposition. In ωB97M-V, under 0.1% of the formula units in 10 Pa are single Ru(CO)4 at 100 °C, and 94.7% at 400 °C. The total lacks their reactions with each other, and the oligomers' own channels, but for a neutral ligand's loss."]}}, "H2O": {"fastest_at_400_°C": "H2O → OH + H", "log10 of a ceiling on the calculated channels' forward rate per second at 200, 300 and 400 °C": {"ωB97M-V": [-45.4, -36.0, -29.4], "PBE0-D3(BJ)": [-44.1, -35.0, -28.5], "r²SCAN-D4": [-44.1, -34.9, -28.5], "ωB97M(2)": [-45.7, -36.3, -29.6], "CCSD(T)": [-45.7, -36.3, -29.6]}}}}, "simulated_growth": {"about": "Simulated every 25 °C. Growth is the metal's atoms a nm² in the last cycle, and counts from 0.15. It's unlimited, as in chemical vapour deposition, if it's over 30 or if a dose of the precursor by itself still deposits over a quarter as much after 200 to 1,900 s of it, on the shared steps, which lack any traps or routes that this cycle's add. That deposit may then still be changing, by tenfold or more. What one reactant deposits otherwise is named at about that share, and etching is a net loss of the metal. Such rates assume an endless supply of gas. Self-limited growth needn't be saturated, since the cycle may clear the residues that stop a reactant by itself. A window is where growth is self-limited, the metal's share of the deposit is within 9 at.% of the film's, the precursor doesn't go on depositing with its residues, and no foreign solid is named. One is named only if it's favoured at the end of every dose (in unlimited growth, of the precursor's), among the elements and the incomplete set of compounds, nearly all binary, that were calculated. The face also has to hold over one atom a nm² of each of its foreign elements, even if only in whole ligands, so a solid may be favoured within a window too. Of several, the one that gains most for each of its atoms is named, though another may be more stable. All four functionals put every checked deposition from a halide, a carbonyl or RuO4 too far uphill, by about half of its enthalpy's mean size, so a lack of growth, or etching, may be false even where they agree.", "doubt": "The precursor's carbon has no sink in the model's main runs, so any that stays shuts the face, and limits the growth by assumption. A lack of deposition by the precursor alone, or a window's upper end, is therefore no sign that it's stable. In the other limit, if its carbon can also become graphite with no barrier, which may be too easy, the precursor alone first goes on depositing at 100 °C in rev-vdW-DF2. Only bare C atoms and chains become graphite, so any other fragments can jam the face, and delay that by over 100 K.", "rev-vdW-DF2": {"outcomes": {"50 °C": "no growth of Ru", "75 to 375 °C": "unlimited growth", "400 to 650 °C": "unlimited growth, with solid C favoured"}, "°C": [100, 150, 200, 250, 300, 350, 400], "Ru in a cycle": [1.7, 39, 1200, 18000, 160000, 190000, 140000], "Ru from the precursor alone, with no sink for its carbon": [1.7, 39, 1200, 18000, 160000, 190000, 140000], "Ru from the precursor alone, if its residues can form solids, and its carbon graphite, with no barrier": [1.7, 39, 1200, 18000, 160000, 190000, 140000], "C left in broken ligands by its first dose": [0, 0, 0, 0, 0, 0, 0], "at_50_°C_where_the_cycles_give_no_growth": {"left_on_each_nm2": {"O*": 7.6, "CO*": 5.3, "H*": 4.0, "Ru(CO)4*": 1.8}, "most_limiting_step": "CO* → CO(g), in the dose and purge of Ru3(CO)12. Its barrier on the bare face is 2.03 eV. Made ten times faster both ways, it raises the growth a few cycles later from 0.013 to 0.066, the most of 3 tried that pile up no residue. Over the last 20 of 200 more cycles the mean growth is 0.079 with that haste, and 0.013 without."}}, "r²SCAN+rVV10": {"outcomes": {"50 to 100 °C": "no growth of Ru", "125 to 425 °C": "unlimited growth", "450 to 650 °C": "unlimited growth, with solid C favoured"}, "°C": [100, 150, 200, 250, 300, 350, 400], "Ru in a cycle": [0.15, 4.5, 86, 1800, 22000, 170000, 220000], "Ru from the precursor alone, with no sink for its carbon": [0.059, 4.5, 86, 1800, 22000, 170000, 220000], "Ru from the precursor alone, if its residues can form solids, and its carbon graphite, with no barrier": [0.059, 4.5, 86, 1800, 22000, 170000, 220000], "C left in broken ligands by its first dose": [0, 0, 0, 0, 0, 0, 0.009], "at_100_°C_where_the_cycles_give_no_growth": {"left_on_each_nm2": {"O*": 8.6, "H*": 4.0, "Ru(CO)4*": 2.9, "CO*": 1.2}, "most_limiting_step": "CO* → CO(g), in the dose and purge of Ru3(CO)12. Its barrier on the bare face is 2.22 eV. Made ten times faster both ways, it raises the growth a few cycles later from 0.15 to 1, the most of 4 tried that pile up no residue. Over the last 20 of 200 more cycles the mean growth is 1 with that haste, and 0.15 without."}}, "optB88-vdW": {"outcomes": {"50 °C": "no growth of Ru", "75 to 375 °C": "unlimited growth", "400 to 650 °C": "unlimited growth, with solid C favoured"}, "°C": [100, 150, 200, 250, 300, 350, 400], "Ru in a cycle": [2.2, 130, 3200, 42000, 250000, 200000, 140000], "Ru from the precursor alone, with no sink for its carbon": [2.2, 130, 3200, 42000, 250000, 200000, 140000], "Ru from the precursor alone, if its residues can form solids, and its carbon graphite, with no barrier": [2.2, 130, 3200, 42000, 250000, 200000, 140000], "C left in broken ligands by its first dose": [0, 0, 0, 0, 0, 0, 0], "at_50_°C_where_the_cycles_give_no_growth": {"left_on_each_nm2": {"CO*": 12, "O*": 7.2, "H*": 1.0}, "most_limiting_step": "CO* → CO(g), in the dose and purge of Ru3(CO)12. Its barrier on the bare face is 1.99 eV. Made ten times faster both ways, it raises the growth a few cycles later from 0.038 to 0.22, the most of 4 tried that pile up no residue. Over the last 20 of 200 more cycles the mean growth is 0.22 with that haste, and 0.038 without."}}, "RPBE": {"outcomes": {"50 to 650 °C": "unlimited growth"}, "°C": [100, 150, 200, 250, 300, 350, 400], "Ru in a cycle": [1200, 21000, 140000, 160000, 150000, 140000, 140000], "Ru from the precursor alone, with no sink for its carbon": [1200, 21000, 140000, 160000, 150000, 140000, 140000], "Ru from the precursor alone, if its residues can form solids, and its carbon graphite, with no barrier": [1200, 21000, 140000, 160000, 150000, 140000, 140000], "C left in broken ligands by its first dose": [0, 0, 0, 0, 0, 0, 0]}, "rev-vdW-DF2, if every adsorbate crowds every other": {"50 °C": "no growth of Ru", "75 to 450 °C": "unlimited growth", "475 to 650 °C": "unlimited growth, with solid C favoured"}}, "one_simulated_cycle": {"about": "Cycle 100 of rev-vdW-DF2's simulation at 75 °C, on each nm². Only the largest amounts are given.", "doses": [{"dose": "Ru3(CO)12", "gases_given_off_less_taken_up": {"CO(g)": 1.4, "Ru3(CO)12(g)": -0.12, "CO2(g)": 0.0094}, "left_after_its_purge": {"CO*": 11, "O*": 7.9, "H*": 2.2, "Ru(CO)4*": 0.3}}, {"dose": "H2O", "gases_given_off_less_taken_up": {"CO(g)": 0.044, "H2O(g)": -0.013, "H2(g)": 0.011}, "left_after_its_purge": {"CO*": 12, "O*": 7.9, "H*": 2.2}}]}, "simulated_window_up_to_400_°C": {"rev-vdW-DF2": "none", "r²SCAN+rVV10": "none", "optB88-vdW": "none", "RPBE": "none", "agreement": "No functional has one.", "rev-vdW-DF2, if every adsorbate crowds every other": "none"}}